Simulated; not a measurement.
{"formula": "AgPtO2", "space_group": "P2/m", "property": "effective masses", "method": {"name": "r²SCAN without spin–orbit coupling or phonons, as the bare bands' conductivity masses, averaged over each edge's carriers at 300 K", "program": "The DFT code and BoltzTraP2 26.3.1"}, "notes": ["A carrier's mass is the harmonic mean over directions.", "The distance to the next band is the least at one k-point, among the states within 0.1 eV of the edge.", "Coordinates of k are in the reciprocal axes of the conventional cell.", "The remaining notes are on the crystal's structure and ground state.", "r²SCAN puts Cu's and Ag's filled d levels too high, so such a compound's gap is typically 0.8 to 1.5 eV too narrow, and can close."], "caution": "Some of these results are doubtful; see the notes after them.", "values": {"electron_mass_mₑ": 0.63, "electron_masses_by_direction_mₑ": {"along b": 0.4, "at 14° from the normal to the bc plane": 0.55, "at 14° from c": 2.4}, "electron_density_of_states_mass_mₑ": 1.3, "effective_density_of_conduction_states_at_300_K_per_cm3": 3.8e+19, "conduction_bottom_at": "near k = (0.49, 0.3, 0.02)", "distance_to_the_next_conduction_band_eV": 1.22, "hole_mass_mₑ": 2.7, "hole_masses_by_direction_mₑ": {"at 3° from the normal to the ab plane": 1.8, "along b": 3.1, "at 3° from a": 4.6}, "hole_density_of_states_mass_mₑ": 3.2, "effective_density_of_valence_states_at_300_K_per_cm3": 1.4e+20, "valence_top_at": "Γ", "distance_to_the_next_valence_band_eV": 0.2}, "structure": {"cell": {"a": 6.244, "b": 3.091, "c": 6.358, "beta": 117.71}, "sites": [["Ag", "1a", 0, 0, 0], ["Ag", "1c", 0, 0, 0.5], ["Pt", "1d", 0.5, 0, 0], ["Pt", "1h", 0.5, 0.5, 0.5], ["O", "2m", 0.2666, 0, 0.3667], ["O", "2n", 0.4119, 0.5, 0.769]], "relaxed_in": "r²SCAN", "starting_structure": "a calculated one from the Materials Project"}, "ground_state": {"method": "r²SCAN", "program": "dft", "energy_above_hull_meV_per_atom": 23, "magnetic_order": "none"}, "notes_on_the_results": {"notes": ["The gap of these bands, 0.64 eV, is well under HSE06's with spin–orbit coupling, 1.65, so their edges may be other states than the real ones, or have other shapes.", "The remaining notes are on the crystal's structure and ground state.", "Learned potentials relaxed some other structures of this formula and put them higher, and DFT didn't calculate them, so one may still be lower."], "on_the_method": {"known_error": "These bands' gap is far from HSE06's, which our tests don't cover, and a light band's mass can then be off by a factor of two or more."}}, "run_times": {"this_property": ["r²SCAN single point with band energies, 2 runs (8 atoms, 200 k-points): 16 s (bands at 1 k-point) and 18 s (bands at 138 k-points) on 4 vCPUs (AMD EPYC).", "r²SCAN single point with band energies, 4 runs (8 atoms, 200 k-points): from 7 s (bands at 267 k-points) to 9 s (bands at 297 k-points) on 16 vCPUs (AMD EPYC), summing to 30 s.", "BoltzTraP2, band interpolation and Boltzmann transport (8 atoms, 3 bands, 662 irreducible k-points): 9 s on 4 vCPUs (AMD EPYC).", "Together these used 11 vCPU-minutes."]}}